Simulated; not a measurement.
{"formula": "Sr2LaAl2O7", "space_group": "I4/mmm", "property": "optical response and colour of a metal", "method": {"name": "r²SCAN", "program": "dft", "known_error": "In our tests on 21 metals, its reflectance near 633 nm missed the measured one by 4 percentage points in the median, but by 19 to 28 in copper, TiN and AuAl₂, and in an earlier test by 38 in VN."}, "notes": ["The spectrum is that of independent particles, without local fields or spin–orbit coupling. The free electrons' damping isn't calculated, but taken as 0.1 eV. The transitions between bands are smeared by 0.1 eV, and their lifetimes, which would smooth peaks and dips, are left out.", "A reflectance is a flat surface's at normal incidence, and the colour is that of its mirror reflection in daylight. They and ε are means over polarisations. The film is free-standing and has that mean ε, and the sunlight is AM1.5G. The sphere is far smaller than the wavelength, and a value for a range is a mean over photon energy. The dip is the lowest clear local minimum from 390 to 750 nm, and its place is only rough.", "These are the figures of the magnetic order that is given, and can change much with that order. The plasma energy and colour can be far off if the moments are false. r²SCAN misplaces the f levels of La, so the transitions from or to them are unreliable.", "The lowest plasmon is taken as the first energy at which ε₁ rises through zero with an ε₂ under 2, or under 5 if that zero is sharp. The strongest peak of energy loss can lie far higher.", "The remaining notes are on the crystal's structure and ground state.", "r²SCAN can give a metal moments that are too large, or that the real one lacks, and can choose the wrong order."], "caution": "The crystal's structure or ground state is in some doubt; see the notes after the results.", "structure": {"cell": {"a": 3.793, "c": 20.041}, "sites": [["Sr", "4e", 0, 0, 0.184], ["La", "2a", 0, 0, 0], ["Al", "4e", 0, 0, 0.4031], ["O", "2b", 0, 0, 0.5], ["O", "4e", 0, 0, 0.3088], ["O", "8g", 0, 0.5, 0.0914]], "relaxed_in": "r²SCAN", "starting_structure": "a calculated one, made by putting other elements into a structure from the Materials Project or the Crystallography Open Database and relaxing it with the learned potential PET-OMat"}, "values": {"unscreened_plasma_energy_of_free_electrons_eV": 1.39, "least_unscreened_plasma_energy_over_polarisations_eV": 0.97, "polarisation_of_plasmon_and_onset": "across c", "lowest_plasmon_eV": 1.19, "interband_onset_eV": null, "width_of_clear_window_above_plasmon_eV": 0.4, "reflectance_percent": {"450 nm": 6, "550 nm": 5, "633 nm": 3, "650 nm": 4}, "permittivity_at_633_nm": {"ε1": 1.5, "ε2": 0.77}, "dip_in_reflectance": {"wavelength_nm": 610, "reflectance_percent": 3}, "interband_ε2": {"0.5 eV": 14, "0.75 eV": 6.0, "1 eV": 2.0, "1.25 eV": 1.3, "1.5 eV": 0.67, "2 eV": 0.6, "3 eV": 0.07, "5 eV": 0.01}, "colour_CIELAB": {"L*": 24, "a*": -1, "b*": -8, "C*": 8}, "sunlight_absorbed_by_an_opaque_piece_percent": 82, "daylight_through_a_10_nm_film_percent": 95, "width_of_hyperbolic_range_eV": 0.0, "absorption_of_a_small_sphere_in_water_um2_per_um3": {"400 to 700 nm": 3.2, "700 to 1350 nm": 14}, "mean_interband_ε2_from_800_to_2500_nm": 3.8}, "ground_state": {"method": "r²SCAN", "program": "dft", "energy_above_hull_meV_per_atom": 36, "magnetic_order": "ferromagnetic", "kind_of_order_is_decided_in_this_method": false}, "notes_on_the_results": {"notes": ["The free electrons' plasma energy is 1.39 eV (1.6 across c and 1.0 along c). The plasmon is given for light polarised across c, where the crystal conducts best. With the transitions between bands, the lowest plasmon lies at 1.19 eV, where that polarisation's ε₁ rises through zero and ε₂, with the free electrons' part, is 0.80. By axis, the lowest plasmons are: 1.19 eV across c and 1.49 eV along c.", "Up to 8 eV, the mean ε₂ of the transitions between bands has a local peak of 1.6 at 1.7 eV. For light polarised across c, the ε₂ of the transitions between bands is already over 1 at 0.3 eV, the lowest energy that is looked at, so no onset is given. But it falls under 1 higher up. Counting only energies below 5 eV, it stays there longest from 1.94 eV, and that stretch ends at 5.82 eV. It stays under 1 from the plasmon up to 1.59 eV, which is a clear window of 0.40 eV.", "At 633 nm, depending on the polarisation, it reflects 4% across c and 1% along c, a contrast of 3 points.", "Between 0.5 and 5 eV, a small sphere of it in water absorbs with its most prominent peak at 0.92 eV, where its cross-section for each volume is 35 μm² per μm³ and ε is −2.7 + 1.9i for the polarisation that absorbs most. The sphere's plasmon needs ε₁ near −3.5 and a small ε₂.", "From 1.19 eV to 1.49 eV, ε₁ is negative for one polarisation and positive for another. But to count as hyperbolic it has to be larger in size than ε₂ in both, and no such range is 0.05 eV wide. Within that stretch it comes nearest at 1.40 eV, where ε is 1.6 + 0.41i across c and −1.2 + 1.4i along c.", "The remaining notes are on the crystal's structure and ground state.", "The magnetic order is undecided, since the lowest states are too close to rank with confidence.", "The ground state's Fermi level lies about 0.3 eV below a gap of about 4.6 eV, with 1 hole between them for every 12 atoms. The crystal's carriers and moments are those of holes in its anions' p bands. A functional without exact exchange spreads such holes too far, and so can a hybrid on the same symmetric structure. A real crystal would probably trap them, on single anions or in bonds between two, and not be a magnetic metal."]}, "run_times": {"this_property": ["r²SCAN single point with independent-particle optics (12 atoms, 784 k-points, 392-point k-mesh for the optics, 109 bands, k·p interpolation between the k-points, spin-polarised): 42 s on 16 vCPUs (AMD EPYC)."]}}